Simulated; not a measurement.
{"formula": "Rb2AgTaSe4", "space_group": "Fddd", "property": "relaxed structure and formation energy", "method": {"name": "r²SCAN+rVV10", "program": "dft"}, "notes": ["A learned potential took the relaxation's first steps, and DFT finished it. No distortion of lower symmetry was looked for, except any that an order of spins or orbitals brings, so the crystal may be unstable against one.", "The values with spin–orbit coupling rest on a further run, with no atom moved. All the others leave it out.", "The hull is built from a list of measured and predicted phases of these elements, in the same method. Most of those were relaxed by a learned potential and then loosely by DFT, which in a few left the potential's cell as it was.", "In our tests the cohesive energies of 22 transition metals missed by 0.4 eV per atom on average, and a compound carries its elements' errors in proportion.", "The formation energy is relative to bcc Rb, fcc Ag, bcc Ta and trigonal Se.", "r²SCAN+rVV10 puts Cu's and Ag's filled d levels too high, so such a compound's gap is typically 0.6 to 1.1 eV too narrow, and can close."], "structure": {"origin_choice": 2, "cell": {"a": 6.084, "b": 13.824, "c": 24.106}, "sites": [["Rb", "16g", 0.125, 0.125, 0.4435], ["Ag", "8a", 0.125, 0.125, 0.125], ["Ta", "8b", 0.125, 0.125, 0.625], ["Se", "32h", 0.0943, 0.2714, 0.9337]], "relaxed_in": "r²SCAN+rVV10", "before_relaxation": {"source": "a guess, made by putting other elements into a known structure and scaling its cell", "space_group": "Fddd", "origin_choice": 2, "cell": {"a": 6.119, "b": 13.997, "c": 24.465}, "sites": [["Rb", "16g", 0.125, 0.125, 0.4444], ["Ag", "8a", 0.125, 0.125, 0.125], ["Ta", "8b", 0.125, 0.125, 0.625], ["Se", "32h", 0.0944, 0.2719, 0.9331]]}}, "values": {"formation_energy_eV_per_atom": -1.081, "energy_above_hull_meV_per_atom": 0, "cohesive_energy_eV_per_atom": 4.08, "band_gap_eV": 2.38, "gap_is_direct": true, "least_direct_gap_eV": 2.38, "density_g_per_cm3": 5.08, "volume_Å3_per_atom": 31.68, "magnetic_order": "none", "formation_energy_with_spin_orbit_eV_per_atom": -1.08, "band_gap_with_spin_orbit_eV": 2.36, "least_direct_gap_with_spin_orbit_eV": 2.36, "dimensions_of_bonding": 3, "is_polar": false, "nearest_neighbours_Å": {"Ta–Se": 2.41, "Ag–Se": 2.64, "Rb–Se": 3.51}, "neighbours": {"Rb": "8 Se at 3.51 to 3.82 Å", "Ag": "4 Se at 2.64 Å and 2 Ta at 3.04 Å [AgSe₄ tetrahedron, angles 99 to 115°]", "Ta": "4 Se at 2.41 Å and 2 Ag at 3.04 Å [TaSe₄ tetrahedron]", "Se": "1 Ta at 2.41 Å, 1 Ag at 2.64 Å (Ta–Se–Ag 74°) and 4 Rb at 3.51 to 3.82 Å"}, "lowest_mixture_of_other_formulas": [{"formula": "Rb3Ag3Ta2Se8", "space_group": "C2/c", "share_of_atoms": 0.667, "formation_energy_eV_per_atom": -0.928, "structure_is_by_analogy": true}, {"formula": "Rb3TaSe4", "space_group": "Pnma", "share_of_atoms": 0.333, "formation_energy_eV_per_atom": -1.35, "structure_is_by_analogy": true}], "energy_above_that_mixture_meV_per_atom": -12}, "notes_on_the_results": {"notes": ["Through its 4 Se, Ag shares edges with 2 Ta. Through its 4 Se, Ta shares edges with 2 Ag. That count leaves out Rb.", "Another structure of this formula, one from Alexandria in space group Fddd too but with its atoms arranged differently, lies 25 meV per atom above the crystal.", "The relaxed crystal is itself among the listed phases, one from our own calculations.", "No moments survive from a start with parallel spins.", "The band gap is direct, at a point near k = (0.49, 0, 0). Here k is in the reciprocal axes of the conventional cell."], "on_the_method": {"known_error": "On compounds with a large volume per atom in our tests, it missed measured formation enthalpies by 0.06 eV per atom and volumes by 1.7% on average. Its competing phases and elements may have used any of our builds. Put on one zero, their energies agreed within 0.13 meV per atom in nine of ten, but about one magnetic run in fifty ended in another state."}}, "run_times": {"relaxation_and_ground_state": ["The learned potential PET-MAD, first guess at the structure, which DFT may not use (16 atoms): 13 s on 4 vCPUs (Intel Xeon).", "r²SCAN+rVV10 single point, 2 runs (16 atoms): 15 s (15 k-points) and 23 s (20 k-points, spin-polarised) on 4 vCPUs (Intel Xeon).", "r²SCAN+rVV10 single point (16 atoms, 80 k-points): 24 s on 16 vCPUs (Intel Xeon).", "r²SCAN+rVV10 relaxation (16 atoms, 20 k-points, 6 steps): 13 s on 16 vCPUs (Intel Xeon).", "r²SCAN+rVV10 single point with band energies, 3 runs (16 atoms, 20 k-points): from 11 s to 15 s (both of those: bands at 45 k-points) on 16 vCPUs (Intel Xeon), summing to 40 s.", "r²SCAN+rVV10+SOC single point with band energies (16 atoms, 15 k-points, bands at 11 k-points): 14 s on 16 vCPUs (AMD EPYC).", "Together these used 28 vCPU-minutes."]}}